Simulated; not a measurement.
{"formula": "LaNiAl4", "space_group": "Pmma", "property": "plasma frequency and Fermi velocity", "method": {"name": "r²SCAN", "program": "The DFT code and BoltzTraP2 26.3.1", "known_error": "In our tests on 28 metals, its plasma frequencies missed the measured ones by 13% in the median and were mostly too high, most of all in the magnets Fe and FeSn, at 1.7 and 2.6 times the measured."}, "notes": ["BoltzTraP2 interpolated the bands from 2826 irreducible k-points. The sums over the Fermi surface are at 300 K, without spin–orbit coupling. The plasma frequency is Drude's, unscreened. All electrons are taken to have one mean free path λ, which isn't calculated. Correlations that make electrons heavier are left out."], "caution": "The crystal's structure or ground state is in some doubt; see the notes after the results.", "values": {"plasma_frequency_eV": 3.15, "rms_fermi_velocity_1e5_m_per_s": 3.36, "resistivity_times_mean_free_path_1e-16_ohm_m2": 18.3, "lowest_plasma_frequency_eV": 2.84, "highest_plasma_frequency_eV": 3.39, "resistivity_times_mean_free_path_along_best_axis_1e-16_ohm_m2": 16.7, "resistivity_times_mean_free_path_along_worst_axis_1e-16_ohm_m2": 22.5}, "structure": {"cell": {"a": 7.722, "b": 4.01, "c": 7.107}, "sites": [["La", "2e", 0.25, 0, 0.3846], ["Ni", "2e", 0.25, 0, 0.8235], ["Al", "2a", 0, 0, 0], ["Al", "2f", 0.25, 0.5, 0.0465], ["Al", "4j", 0.0735, 0.5, 0.7104]], "relaxed_in": "r²SCAN", "starting_structure": "a calculated one from the Alexandria database"}, "ground_state": {"method": "r²SCAN", "program": "dft", "energy_above_hull_meV_per_atom": 79, "magnetic_order": "none"}, "notes_on_the_results": {"notes": ["The plasma frequency is 3.39 eV along a, 3.20 along b and 2.84 along c, with a root mean square of 3.15. On their own k-mesh, these sums have 0.62 states per eV and atom at the Fermi level.", "The resistivity times λ is 16.7 × 10⁻¹⁶ Ω m² along b, 16.9 along a and 22.5 along c, with a harmonic mean of 18.3.", "The remaining notes are on the crystal's structure and ground state.", "Another structure of this formula, one built by analogy with a form of PrNiAl₄, in space group Cmcm, lies 46 meV per atom below the crystal."]}, "run_times": {"this_property": ["r²SCAN single point with band energies, 10 runs (12 atoms, 224 k-points): from 10 s (bands at 72 k-points) to 48 s (bands at 1,413 k-points) on 16 vCPUs (Intel Xeon), summing to 4.0 min.", "BoltzTraP2, band interpolation and Boltzmann transport, 5 runs (12 atoms, 9 bands): from 2 s (72 irreducible k-points) to 44 s (2,826 irreducible k-points) on 4 vCPUs (Intel Xeon), summing to 61 s.", "Together these used 68 vCPU-minutes."]}}